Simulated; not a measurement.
{"film": "amorphous In–Ga oxide (In:Ga = 2:1)", "defect": "one added H", "method": "Plane-wave PAW DFT in VASP 6.6.1, with the potentials In_d, Ga_d_GW, Zn, O and H, at 450 eV, in a periodic amorphous cell of about 72 metal atoms, made self-consistent at the one k-point (¼, ¼, ¼). Each run begins with a rough one in PBEsol, which in a charged cell gives a BRMIX warning, as it starts from neutral atoms. Every run is a single point at a structure that r²SCAN relaxed in our DFT code, in a cell that a learned potential had quenched. A defect's structure is a minimum from a search about one site. It needn't be the lowest there, nor its charge the stable one. The cell has one defect for about 100 O, and a uniform background cancels any charge. Its O are matched to the perfect film's by the least movement, which also names any vacant site, and a distance from the defect is from the nearest of that site and its H. r²SCAN and LAK are meta-GGAs, and HSE06 is a screened hybrid. A shift is a core electron's binding energy, as XPS sees it, less its element's mean in the perfect cell. An initial-state shift has no hole, and is that of the depth of r²SCAN's 1s level, for the metals too. A shift with the hole comes from the cost in total energy of taking an electron from one atom's O 1s, In 3d, Ga 2p or Zn 2p shell and out of the cell, while the valence electrons relax, without spin, and the atoms and the other core electrons are held. That cost less the 1s level's depth is set against its mean over eight O, or two atoms of that metal, drawn at random from the perfect cell, and the difference is added to the initial-state shift. A defect's cell is aligned with the perfect one on the levels of the half of the atoms that lie furthest from the defect. The atoms described are any hydroxyl's O, the nearest metal to any H on metal and, where electrons are trapped, the nearby metal or pair of metals whose spheres gain most s electrons in r²SCAN. Beside an H, those must also match the metals that hold the electrons in our DFT code. If that leaves no O or no metal, the most changed one is added, which is that within 4 Å whose 1s level the defect moves most, up or down. In, Ga and Zn count as bonded to O within 2.65, 2.35 and 2.5 Å, and to H within 2.45, 2.2 and 2.25, and H to O within 1.3.", "film's_making": "The film is modelled by 8 cubic, periodic and stoichiometric cells of 180 atoms, with no surface and no hydrogen of their own. A learned potential cooled each from a melt, at 10 K/ps from 1,900 to 700 K, at no pressure. r²SCAN relaxed the cells to zero pressure, though a cube keeps a shear stress of about 1 GPa, and aged them: it put a vacancy (neutral, and +2) or a proton at each O, or a hydride beside each metal atom, relaxed, undid that and relaxed again, and kept any form that was over 0.04 eV lower with no O–O or metal–metal bond. A wider search can still find lower ones. A sputtered or ALD film isn't made so, and its structure may differ.", "known_errors": "An initial-state shift can have the wrong sign beside a defect: in our first 450 or so defects, r²SCAN's hole added 0.4 to 1.0 eV at a hydroxyl, and took 0.3 to 1.0 eV from a metal with trapped electrons, 0.2 ± 0.1 from a hydride's metal and 0.1 ± 0.2 from an O beside a vacancy. Beside a charged defect that was alone, with no free carriers, the shifts would be roughly 0.2 eV higher for each positive charge and lower for each negative one, which can be 100% of them, and that isn't added. The few drawn atoms leave the zero of the shifts with a hole unsure by about 0.04 eV, or 8% of a shift of 0.5 eV. In five defects' cells, a cutoff of 600 eV or four k-points moved r²SCAN's shifts by at most 0.01 eV, or 2% of their mean size. Between gases, such shifts were within about 5% of those of PySCF with all electrons, though each metal had only two or three gases. No larger cell was tried, and no second code has repeated a film.", "lab_check": "Against hydroxyls' measured O 1s shifts in eight crystalline hydroxides and oxyhydroxides, r²SCAN's were 14% (0.16 eV) off on average, mostly too small, which passes our bar of 25%. LAK's and HSE06's were 12% off. In amorphous InGaZnO₄, ZnGa₂O₄ and ZnAl₂O₄, seven separations of O 1s from a metal's line, less the same in that metal's own oxide, were 92% (0.23 eV) off in r²SCAN, which misses that bar, though the sources themselves scatter by 0.1 to 0.3 eV. The shifts of metal–metal bonds in GaSe and InSe had the right sign and were 33% too small, but are too few for a test. No shift at a vacancy or a hydride was checked.", "series": "XPS shifts: added H atoms in amorphous In–Ga oxide (In:Ga = 2:1)", "cell": {"name": "cell 2, site 104", "atoms_with_no_defect": "In48 Ga24 O108", "side_Å": 13.15, "film's_density_g/cm³": 6.44}, "charge": "−1", "hydrogen_is": "H on metal", "atoms_within_4_Å_of_the_defect_or_described_below,_by_their_numbers_in_this_cell,_xyz_in_Å": "H 180: 0.00 0.00 0.00; In 37: -0.29 -1.82 -0.18; Ga 49: -0.76 1.62 -1.67; O 104: -2.24 0.65 -1.00; O 142: -1.41 1.20 1.81; In 19: 0.30 2.36 1.09; O 170: 1.77 -1.80 -0.75; O 95: 1.80 1.13 1.77; O 75: 0.08 -1.87 2.04; O 159: 0.44 0.59 -2.71; O 156: 0.50 2.74 -0.90; Ga 51: 1.80 -0.61 -2.23; In 10: 1.95 -0.93 2.05; O 119: -0.88 -1.91 -2.16; In 39: -1.80 -0.76 2.36; O 158: -2.41 -2.01 0.38; Ga 54: -3.05 1.58 0.51; O 120: 3.26 0.29 -1.48; In 13: -2.87 -1.20 -1.85; O 88: -2.22 3.10 -0.35; O 121: 0.14 -3.97 -0.06", "about_this_form": ["This form came from a search for H on metal, which usually isn't the lowest at this charge: in r²SCAN a hydroxyl beside a metal–metal bond is often lower."], "atoms": [{"line": "O 1s of atom 170", "is": "the most changed O within 4 Å", "neighbours_(and_how_many_O_each_metal_has)": "Ga at 1.88 Å (4 O), Ga at 1.90 Å (4 O), In at 2.13 Å (5 O)", "from_the_defect_Å": 2.63, "in_the_perfect_film": "Ga at 1.92 Å (4 O), Ga at 1.94 Å (5 O), In at 2.13 Å (5 O)", "moved_from_there_Å": 0.19, "initial-state_shift_in_r²SCAN_eV": 0.0, "of_which_the_change_from_the_perfect_film_eV": -0.37, "shift_with_the_hole_eV": {"r²SCAN": 0.08, "LAK": 0.07, "HSE06": 0.07}}, {"line": "In 3d of atom 37", "is": "the nearest metal to an H on metal", "neighbours": "O at 2.07, 2.13, 2.19, 2.20 and 2.25 Å; H at 1.85 Å; nearest metal In at 3.13 Å", "from_the_defect_Å": 1.85, "in_the_perfect_film": "O at 2.05, 2.09, 2.10, 2.12 and 2.13 Å; nearest metal Ga at 3.11 Å", "moved_from_there_Å": 0.39, "initial-state_shift_in_r²SCAN_eV": -0.55, "of_which_the_change_from_the_perfect_film_eV": -0.27, "shift_with_the_hole_eV": {"r²SCAN": -0.68, "LAK": -0.7, "HSE06": -0.72}}], "other_atoms_within_4_Å": {"columns": "the atom (and its neighbours), its distance from the defect in Å, its initial-state shift in r²SCAN, and the change in that from the perfect film, in eV", "rows": ["Ga 49 (4 O, was 5 O) 2.45 0.15 0.10", "O 104 (InGa2) 2.54 -0.28 -0.11", "O 142 (In3Ga) 2.59 0.10 0.04", "In 19 (5 O) 2.61 -0.10 0.05", "O 95 (In3) 2.76 -0.50 0.07", "O 75 (In4, was In3) 2.77 0.47 0.16", "O 159 (InGa2) 2.81 0.03 0.03", "O 156 (In2Ga) 2.93 0.04 -0.03", "Ga 51 (4 O) 2.93 -0.04 -0.02", "In 10 (4 O, was 5 O) 2.97 0.39 0.12", "O 119 (In3) 3.02 -0.59 -0.18", "In 39 (6 O) 3.06 0.55 0.17", "O 158 (In3Ga) 3.16 0.18 -0.01", "Ga 54 (6 O) 3.47 -0.16 -0.04", "O 120 (In2Ga) 3.59 0.05 -0.01", "In 13 (6 O) 3.62 -0.39 0.00", "O 88 (InGa2, was InGa3) 3.83 -0.31 -0.17", "O 121 (In3, was In3Ga) 3.97 -0.16 -0.26"]}, "initial-state_shifts_in_r²SCAN_of_the_cell's_108_O": {"mean_change_from_the_perfect_film_of_the_12_within_4_Å_eV": -0.07, "greatest_eV": {"here": 0.74, "at_the_same_sites_in_the_perfect_film": 0.73}, "number_over_+0.8_eV": {"here": 0, "at_the_same_sites_in_the_perfect_film": 0}}, "rough_addition_to_the_shifts_beside_the_defect_if_it_were_alone,_with_no_background_or_free_carriers,_as_a_point_charge_in_the_film's_calculated_static_permittivity_eV": -0.17, "mean_seconds_for_one_hole_on_16_vCPUs,_with_the_last_two_starting_from_r²SCAN's_orbitals": {"the start in PBEsol": 284, "r²SCAN": 446, "LAK": 675, "HSE06": 2968}, "run_times": ["r²SCAN ground state, with core levels and field gradients, in VASP, 2 runs (180 to 181 atoms): 745 to 943 s each on 16 vCPUs (AMD EPYC).", "single points with a core hole in r²SCAN, then LAK, then HSE06, in VASP, 2 runs (181 atoms): 3,501 to 5,249 s each on 16 vCPUs (AMD EPYC).", "LAK ground state, with core levels and field gradients, in VASP (181 atoms): 1,193 s on 16 vCPUs (AMD EPYC).", "HSE06 ground state, with core levels and field gradients, in VASP (181 atoms): 2,318 s on 16 vCPUs (AMD EPYC)."]}